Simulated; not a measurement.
{"molecule": "Ta(OMe)2", "what": "How dimethoxotantalum ionises, takes up an electron and breaks into ions, in the gas", "formula": "C2H6O2Ta", "ligands": {"OMe": "methoxo"}, "about": "Each species is calculated as one molecule in vacuum, in its lowest form found. Molecules are chosen to fill series, and some have never been made.", "series": ["The ions of M(OMe)2, in the gas", "The ions of TaX2, in the gas", "The ions of TaCl₂₋ₙ(OMe)ₙ, in the gas", "The ions of Ta(OMe)ₙ, in the gas", "Ions by the loss of OMe from M(OMe)2, in the gas", "Ions by the loss of X from TaX2, in the gas", "Ions by the loss of OMe from Ta(OMe)ₙ, in the gas"], "method": {"program": "PySCF 2.15.1, with density fitting. Our own code converges most of its orbitals, by direct minimisation, moves the atoms, and does some of its sums in a faster order.", "structures": "Relaxed in ωB97X-D3(BJ) and def2-TZVP (def2-SVP on C and H past 12 atoms), with core potentials beyond Kr, and with diffuse s and p functions for an anion. Differences of its forces gave the harmonic vibrations. Hirshfeld's charges and spins rest on spherical, spin-restricted Hartree–Fock atoms in their ground configurations, with fractional fillings.", "search": "A neutral's shapes, conformers and spins were searched with the learned potential OrbMol-v2, and then with DFT. Each ion was relaxed in its likely spins, first in def2-SVP, from the neutral's structure, from forms that the potential proposed and, with up to 8 atoms, from stretched and bent ones. It's the lowest form that any start reached, even if its bonds changed. Other isomers weren't searched for, and may lie lower.", "energies": "Differences of single points on those structures, with all electrons and scalar relativity (X2C), in x2c-TZVPPall with diffuse s, p and d functions (on H, x2c-TZVPall with a diffuse s). Each electronic state is the lowest found in ωB97X-D3(BJ), and the other methods start from it. Open shells are unrestricted, and so is a singlet where that was found to lower it. The main method is ωB97M-V, whose VV10 term is added after convergence, and B2GP-PLYP is a double hybrid. Each species has the spin that is lowest in ωB97M-V, unless all three other functionals put another lower. PBE0, and r²SCAN more so, tend to spread a hole or an extra electron too widely, which makes such ions too stable. An anion counts only if it holds its electron, in ωB97M-V and at its own structure, since the energy of one that doesn't depends on the basis.", "CCSD(T)": "On BHandHLYP's determinant of the same state, in x2c-QZVPPall with diffuse s to f functions (on H, x2c-TZVPPall with diffuse s and p). The empty orbitals are cut to the natural ones with fillings over about 10⁻⁴, and MP2 adds the rest. The valence is correlated, with the outer core of groups 1 to 12 and the filled d shell of groups 13 and 14. It isn't extrapolated to a complete basis.", "shared_terms": "Every method's value includes the same spin–orbit shift, from two-component X2C with Boettger's screening, in a split-valence basis, with 30% exact and 70% non-collinear Slater exchange, whose spin part is scaled where a transition metal's spin would otherwise change. In tests that scaling itself lowered a state by up to 0.14 eV (2% of an ionisation energy), and which states had it isn't recorded. The shift can also miss much of a degenerate level's lowering, which matters most in small radicals of heavy metals. Adiabatic values and thresholds are for 0 K, with the same unscaled zero-point energies. Vertical ones have none. An affinity is positive where the anion lies below the neutral.", "neutrals_whose_search_was_refined_in_PBE0-D3(BJ)_in_dft": ["OCH3"]}, "checks_against_measurements": ["On 24 measured vertical ionisation energies of transition metals' compounds (d⁰ and d¹⁰ halides and oxides, metallocenes and two carbonyls), ωB97M-V is off by a mean of 0.22 eV (2.3%), which passes the limit of 5% that was set beforehand, as do its trends. It had no case like this one, so this counts as unchecked.", "On 23 measured adiabatic ionisation energies of transition metals' compounds (small oxides, carbonyls, Cp compounds and three monofluorides), ωB97M-V is off by a mean of 0.22 eV (2.9%), which passes the limit of 5% that was set beforehand, as do its trends. It had no case like this one, so this counts as unchecked.", "On 36 measured adiabatic electron affinities of transition metals' compounds (mostly oxides and carbonyls, with only two halides), ωB97M-V is off by a mean of 0.20 eV (9.8%), which passes the limit of 12% that was set beforehand, as do its trends. It had no case like this one, so this counts as unchecked.", "On 14 measured vertical detachment energies (two thirds of them of metal halides' closed-shell anions), ωB97M-V is off by a mean of 0.13 eV (2.7%), but that is too few to judge. It gave no value for 1 more. Its mean signed error is -2.0%, and its largest is 0.22 eV. Its differences between related molecules are 17% off, and 5 of the 5 that are clearly not zero have the right sign. The other methods' mean errors are PBE0-D3(BJ) 11.1% on 14, r²SCAN-D4 15.0% on 14, B2GP-PLYP-D3(BJ) 5.4% on 14, CCSD(T) 1.2% on 14.", "On 16 measured thresholds of dissociative ionisation (of halomethanes, three hydrides and three carbonyls), ωB97M-V is off by a mean of 0.25 eV (2.1%), which passes the limit of 3% that was set beforehand, as do its trends. It had no case like this one, so this counts as unchecked.", "Vertical affinities and the other thresholds have no check of their own."], "check_of_the_search": "120 of these molecules, of up to 25 atoms, were drawn at random and calculated again from other starts, with twice the search. Of 63 main-group ones, 59 kept their ionisation energies and adiabatic affinity within 0.05 eV (about 0.5% of an ionisation energy), and in 1 a value changed by over 0.2 eV or only one search found the ion. Of 57 with a transition metal, 54 kept their ionisation energies and adiabatic affinity within 0.05 eV (about 0.5% of an ionisation energy), and in none a value changed by over 0.2 eV or only one search found the ion.", "check_in_a_second_code": "Psi4 1.11 repeated ωB97M-V's single points for 56 small molecules drawn at random, from its own first guess and with no search for the electronic state. Of 99 adiabatic ionisation energies and affinities, 88 agree within 0.02 eV (about 0.2% of an ionisation energy, or 1% of an affinity), and 9 differ by over 0.1 eV. In 8 of those Psi4's total energies are the higher, as they would be if it stopped in a higher state. The median difference is 0.3 meV. ", "doubts": ["Some of these results are doubtful; see the notes after them."], "ionisation": {"vertical_ionisation_energy": {"eV": {"ωB97M-V": 6.95, "PBE0-D3(BJ)": 6.6, "r²SCAN-D4": 6.66, "B2GP-PLYP-D3(BJ)": 6.73, "CCSD(T)": 6.82}, "agreement": "They agree on its sign, and span 0.35 eV (5% of ωB97M-V's).", "of_which_eV": {"spin–orbit": 0.04}}, "adiabatic_ionisation_energy": {"eV": {"ωB97M-V": 6.71, "PBE0-D3(BJ)": 6.39, "r²SCAN-D4": 6.44, "B2GP-PLYP-D3(BJ)": 6.56, "CCSD(T)": 6.67}, "agreement": "They agree on its sign, and span 0.32 eV (5% of ωB97M-V's).", "of_which_eV": {"zero-point": 0.01, "spin–orbit": 0.06}}, "the_ion's_relaxation_from_the_neutral's_structure_in_ωB97M-V_eV": -0.26, "the_orbital_that_is_emptied_in_ωB97M-V": {"percent_on": {"Ta 6s": 67, "Ta 5d": 31}, "rms_radius_Å": 1.8, "without_that_electron_it_is_a": "triplet"}}, "attachment": {"vertical_electron_affinity": {"eV": {"ωB97M-V": 0.17, "PBE0-D3(BJ)": 0.34, "r²SCAN-D4": 0.13, "B2GP-PLYP-D3(BJ)": 0.11, "CCSD(T)": 0.25}, "agreement": "They agree on its sign, and span 0.23 eV (135% of ωB97M-V's).", "of_which_eV": {"spin–orbit": -0.2}}, "adiabatic_electron_affinity": {"eV": {"ωB97M-V": 0.29, "PBE0-D3(BJ)": 0.42, "r²SCAN-D4": 0.21, "B2GP-PLYP-D3(BJ)": 0.22, "CCSD(T)": 0.36}, "agreement": "They agree on its sign, and span 0.21 eV (72% of ωB97M-V's).", "of_which_eV": {"zero-point": 0.06, "spin–orbit": -0.2}}, "anion's_vertical_detachment_energy": {"eV": {"ωB97M-V": 0.38, "PBE0-D3(BJ)": 0.43, "r²SCAN-D4": 0.26, "B2GP-PLYP-D3(BJ)": 0.38, "CCSD(T)": 0.45}, "agreement": "They agree on its sign, and span 0.19 eV (50% of ωB97M-V's).", "of_which_eV": {"spin–orbit": -0.2}}, "the_ion's_relaxation_from_the_neutral's_structure_in_ωB97M-V_eV": -0.06, "the_extra_electron's_orbital_in_the_relaxed_anion_in_ωB97M-V": {"percent_on": {"Ta 5d": 97}, "rms_radius_Å": 1.4, "without_that_electron_it_is_a": "doublet"}}, "breaking": {"a_threshold_is": "The least energy that an electron has to bring, for two parts at rest in their lowest forms. An ion can appear later than that, since no barrier or rate of breaking is calculated, and attachment happens only at the molecule's resonances, which aren't calculated either. A negative threshold means that the step gives out energy. To break a bond into neutrals or an ion pair, an electron usually has to excite the molecule first, which can take several eV more than the energy given. Only the breaks that are listed were calculated, and another, such as one within a ligand or the loss of H2 or HX, may need less.", "breaks": [{"parts": [{"species": "Ta(OMe)", "name": "methoxotantalum", "spins": {"Ta(OMe)": "triplet", "Ta(OMe)⁺": "quartet", "Ta(OMe)⁻": "quartet"}, "in_ωB97M-V_eV": {"adiabatic ionisation energy": 6.65, "adiabatic electron affinity": 0.29}}, {"species": "OCH3", "name": "methoxy radical", "spins": {"OCH3": "doublet", "OCH3⁺": "singlet", "OCH3⁻": "singlet"}, "in_ωB97M-V_eV": {"adiabatic ionisation energy, to OCH3⁺ (rearranged)": 7.17, "adiabatic electron affinity": 1.46}, "notes": ["OCH3⁺ has 1 stretched or broken C–H bond (1.89 Å) and 1 new O–H contact at a bonding distance (0.98 Å).", "In the search's def2-SVP, the lowest form with the neutral's bonds is a triplet 3.5 eV higher, which may not be a minimum."]}], "thresholds": [{"bond dissociation energy at 0 K": "Ta(OMe)2 → Ta(OMe) + OCH3", "eV": {"ωB97M-V": 5.42, "PBE0-D3(BJ)": 5.26, "r²SCAN-D4": 5.54, "B2GP-PLYP-D3(BJ)": 5.67, "CCSD(T)": 5.47}, "agreement": "They agree on its sign, and span 0.41 eV (8% of ωB97M-V's).", "of_which_eV": {"zero-point": -0.15, "spin–orbit": 0.14}}, {"dissociative ionisation": "e⁻ + Ta(OMe)2 → Ta(OMe)⁺ + OCH3 + 2 e⁻", "eV": {"ωB97M-V": 12.07, "PBE0-D3(BJ)": 11.6, "r²SCAN-D4": 11.76, "B2GP-PLYP-D3(BJ)": 12.11, "CCSD(T)": 12.11}, "agreement": "They agree on its sign, and span 0.51 eV (4% of ωB97M-V's).", "of_which_eV": {"zero-point": -0.14, "spin–orbit": 0.2}, "dissociation_energy_of_Ta(OMe)2⁺_into_these_in_ωB97M-V_eV": 5.36}, {"dissociative ionisation": "e⁻ + Ta(OMe)2 → Ta(OMe) + OCH3⁺ (rearranged) + 2 e⁻", "eV": {"ωB97M-V": 12.6, "PBE0-D3(BJ)": 12.62, "r²SCAN-D4": 12.98, "B2GP-PLYP-D3(BJ)": 12.84, "CCSD(T)": 12.61}, "agreement": "They agree on its sign, and span 0.38 eV (3% of ωB97M-V's).", "of_which_eV": {"zero-point": -0.04, "spin–orbit": 0.14}, "dissociation_energy_of_Ta(OMe)2⁺_into_these_in_ωB97M-V_eV": 5.89}, {"dissociative attachment": "e⁻ + Ta(OMe)2 → Ta(OMe)⁻ + OCH3", "eV": {"ωB97M-V": 5.14, "PBE0-D3(BJ)": 4.84, "r²SCAN-D4": 5.0, "B2GP-PLYP-D3(BJ)": 5.41, "CCSD(T)": 5.15}, "agreement": "They agree on its sign, and span 0.57 eV (11% of ωB97M-V's).", "of_which_eV": {"zero-point": -0.19, "spin–orbit": 0.16}, "dissociation_energy_of_Ta(OMe)2⁻_into_these_in_ωB97M-V_eV": 5.43}, {"dissociative attachment": "e⁻ + Ta(OMe)2 → Ta(OMe) + OCH3⁻", "eV": {"ωB97M-V": 3.96, "PBE0-D3(BJ)": 3.88, "r²SCAN-D4": 4.15, "B2GP-PLYP-D3(BJ)": 4.17, "CCSD(T)": 3.93}, "agreement": "They agree on its sign, and span 0.29 eV (7% of ωB97M-V's).", "of_which_eV": {"zero-point": -0.18, "spin–orbit": 0.14}, "dissociation_energy_of_Ta(OMe)2⁻_into_these_in_ωB97M-V_eV": 4.25}, {"ion pair": "e⁻ + Ta(OMe)2 → Ta(OMe)⁺ + OCH3⁻ + e⁻", "eV": {"ωB97M-V": 10.61, "PBE0-D3(BJ)": 10.22, "r²SCAN-D4": 10.37, "B2GP-PLYP-D3(BJ)": 10.61, "CCSD(T)": 10.57}, "agreement": "They agree on its sign, and span 0.39 eV (4% of ωB97M-V's).", "of_which_eV": {"zero-point": -0.17, "spin–orbit": 0.2}}]}], "notes": ["In ωB97M-V the lowest dissociative ionisation here is e⁻ + Ta(OMe)2 → Ta(OMe)⁺ + OCH3 + 2 e⁻, at 12.07 eV. It's the lowest in the other methods too.", "In ωB97M-V the lowest dissociative attachment here is e⁻ + Ta(OMe)2 → Ta(OMe) + OCH3⁻, at 3.96 eV. It's the lowest in the other methods too."]}, "structures": [{"species": "Ta(OMe)2", "spin": "doublet", "⟨S²⟩_in_ωB97M-V": 0.75, "spins_relaxed": ["doublet", "quartet"], "electronic_energies_of_other_low_spins_over_this_one_eV": {"quartet": {"ωB97M-V": 0.34, "PBE0-D3(BJ)": -0.07, "r²SCAN-D4": 0.05, "B2GP-PLYP-D3(BJ)": 0.26}}, "starts_relaxed": {"by the learned potential": 66, "by DFT": 2}, "in_ωB97X-D3(BJ)": {"parts": [{"part": "Ta", "count": 1, "Hirshfeld_charge_e": 0.31, "Hirshfeld_spin": 1.0}, {"part": "OMe", "count": 2, "distances_Å": {"Ta–O": 1.867}, "Hirshfeld_charge_e": -0.16, "Hirshfeld_spin": 0.0}], "angles_degrees": {"O–Ta–O": [179]}, "zero_point_energy_eV": 2.282, "atoms_Å": "Ta 0.000 0.000 0.000; C 1.212 0.105 3.031; O 0.698 0.057 1.730; H 0.429 0.413 3.730; H 2.036 0.822 3.080; H 1.581 -0.883 3.321; C -1.253 -0.072 -3.015; O -0.712 -0.047 -1.725; H -1.794 0.858 -3.211; H -1.944 -0.914 -3.112; H -0.452 -0.181 -3.752"}}, {"species": "Ta(OMe)2⁺", "spin": "triplet", "⟨S²⟩_in_ωB97M-V": 2.0, "spins_relaxed": ["singlet", "triplet"], "electronic_energies_of_other_low_spins_over_this_one_eV": {"singlet": {"ωB97M-V": -0.07, "PBE0-D3(BJ)": 0.04, "r²SCAN-D4": 0.02, "B2GP-PLYP-D3(BJ)": 0.01, "note": "This is a mixture of spins (⟨S²⟩ is 0.65 in ωB97M-V), so the pure singlet's gap may differ much."}}, "starts_relaxed": {"by the learned potential": 40, "by DFT": 4}, "in_ωB97X-D3(BJ)": {"parts": [{"part": "Ta", "count": 1, "Hirshfeld_charge_e": 0.96, "Hirshfeld_spin": 1.94}, {"part": "OMe", "count": 2, "distances_Å": {"Ta–O": 1.819}, "Hirshfeld_charge_e": 0.02, "Hirshfeld_spin": 0.03}], "angles_degrees": {"O–Ta–O": [133]}, "zero_point_energy_eV": 2.297, "atoms_Å": "Ta 0.000 0.000 0.000; C 2.573 -0.295 1.924; O 1.331 -0.105 1.236; H 2.412 -0.058 2.975; H 3.316 0.375 1.492; H 2.880 -1.334 1.811; C 0.218 -0.668 -3.149; O -0.071 -0.330 -1.788; H 0.555 -1.703 -3.188; H 0.992 0.004 -3.519; H -0.699 -0.545 -3.725"}}, {"species": "Ta(OMe)2⁻", "spin": "triplet", "⟨S²⟩_in_ωB97M-V": 2.04, "spins_relaxed": ["singlet", "triplet", "quintet"], "electronic_energies_of_other_low_spins_over_this_one_eV": {"singlet": {"ωB97M-V": 0.32, "PBE0-D3(BJ)": 0.23, "r²SCAN-D4": -0.06, "B2GP-PLYP-D3(BJ)": 0.18, "note": "This is a mixture of spins (⟨S²⟩ is 1.00 in ωB97M-V), so the pure singlet's gap may differ much. It's probably about twice as large."}}, "starts_relaxed": {"by the learned potential": 60, "by DFT": 6}, "in_ωB97X-D3(BJ)": {"parts": [{"part": "Ta", "count": 1, "Hirshfeld_charge_e": -0.31, "Hirshfeld_spin": 2.01}, {"part": "OMe", "count": 2, "distances_Å": {"Ta–O": 1.919}, "Hirshfeld_charge_e": -0.35, "Hirshfeld_spin": -0.01}], "angles_degrees": {"O–Ta–O": [180]}, "zero_point_energy_eV": 2.225, "atoms_Å": "Ta 0.000 0.000 0.000; C 1.243 0.100 3.051; O 0.728 0.060 1.775; H 0.481 0.420 3.777; H 2.085 0.805 3.118; H 1.609 -0.889 3.363; C -1.247 -0.080 -3.049; O -0.730 -0.054 -1.775; H -1.793 0.848 -3.276; H -1.947 -0.920 -3.178; H -0.451 -0.191 -3.800"}}], "notes_on_the_results": {"doubts": ["The methods disagree on the spin of Ta(OMe)2: the quartet is lower in PBE0-D3(BJ), by up to 0.07 eV. The relaxed Ta(OMe)2 is taken as the doublet in every method.", "The methods disagree on the spin of Ta(OMe)2⁺: the singlet is lower in ωB97M-V, by up to 0.07 eV. The relaxed Ta(OMe)2⁺ is taken as the triplet in every method.", "The methods disagree on the spin of Ta(OMe)2⁻: the singlet is lower in r²SCAN-D4, by up to 0.06 eV. The relaxed Ta(OMe)2⁻ is taken as the triplet in every method.", "In the reference determinant of B2GP-PLYP-D3(BJ), Ta(OMe)2⁻ is a mixture of spins (⟨S²⟩ is 2.19, against 2.00 for a pure triplet), which makes B2GP-PLYP-D3(BJ) less sure.", "In the reference determinant of CCSD(T), Ta(OMe) is a mixture of spins (⟨S²⟩ is 2.18, against 2.00 for a pure triplet), which makes CCSD(T) and B2GP-PLYP-D3(BJ) less sure.", "The doublet of Ta(OMe)⁺ lies too close to its quartet to be sure of its spin.", "In the reference determinant of B2GP-PLYP-D3(BJ), Ta(OMe)2⁻ at the neutral's structure is a mixture of spins (⟨S²⟩ is 2.24, against 2.00 for a pure triplet), which makes B2GP-PLYP-D3(BJ) less sure.", "In the reference determinant of B2GP-PLYP-D3(BJ), Ta(OMe)2 at the anion's structure is a mixture of spins (⟨S²⟩ is 1.28, against 0.75 for a pure doublet), which makes B2GP-PLYP-D3(BJ) less sure."]}, "run_times": ["search over shapes, conformers and spins, with the learned potential OrbMol-v2, 2 runs (6 to 11 atoms): 22 to 51 s each on 4 vCPUs (AMD EPYC).", "ωB97X-D3(BJ) relaxations of a neutral species, with its vibrations, and its single points in four functionals and with spin–orbit coupling, and its ions at that structure, its Hartree–Fock orbitals and its dipole in small fields, in PySCF (11 atoms): 1,211 s on 8 vCPUs (AMD EPYC).", "CCSD(T) in a quadruple-zeta basis, in PySCF, 6 runs (11 atoms): 938 to 2,115 s each on 16 vCPUs (AMD EPYC, Intel Xeon).", "search over the ions' shapes, conformers and spins, with the learned potential OrbMol-v2, 3 runs (5 to 11 atoms): 28 to 57 s each on 4 vCPUs (AMD EPYC, Intel Xeon).", "ωB97X-D3(BJ) relaxations of a cation, with its vibrations, and its single points in four functionals and with spin–orbit coupling, in PySCF (11 atoms): 720 s on 8 vCPUs (AMD EPYC).", "ωB97X-D3(BJ) relaxations of an anion, with its vibrations, and its single points in four functionals and with spin–orbit coupling, in PySCF (11 atoms): 775 s on 8 vCPUs (AMD EPYC).", "ωB97X-D3(BJ) relaxations of a neutral species, with its vibrations, and its single points in four functionals and with spin–orbit coupling, and its ions at that structure, its Hartree–Fock orbitals and its dipole in small fields, in PySCF, 2 runs (5 to 6 atoms): 64 to 1,087 s each on 4 vCPUs (AMD EPYC).", "CCSD(T) in a quadruple-zeta basis, in PySCF, 3 runs (6 atoms): 188 to 773 s each on 8 vCPUs (AMD EPYC).", "ωB97X-D3(BJ) relaxations of a cation, with its vibrations, and its single points in four functionals and with spin–orbit coupling, in PySCF, 2 runs (5 to 6 atoms): 71 to 447 s each on 4 vCPUs (AMD EPYC).", "ωB97X-D3(BJ) relaxations of an anion, with its vibrations, and its single points in four functionals and with spin–orbit coupling, in PySCF, 2 runs (5 to 6 atoms): 70 to 914 s each on 4 vCPUs (AMD EPYC).", "CCSD(T) in a quadruple-zeta basis, in PySCF, 3 runs (5 atoms): 11 to 30 s each on 4 vCPUs (AMD EPYC)."]}